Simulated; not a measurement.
{"formula": "Y2FeRuO7", "space_group": "Imma", "property": "band gap", "method": {"name": "HSE06, without phonons or spin–orbit coupling", "program": "dft", "known_error": "In our tests on 44 magnetic insulators of 3d metals, HSE06 missed the measured gap, mostly an edge of absorption, by 0.7 eV on average, and was usually too wide."}, "notes": ["Those differ slightly, which adds to the error of any difference between the runs, and can by itself fail a check.", "The least direct gap is taken within one spin.", "An atomic sphere holds only a third to three quarters of a 4d or 5d ion's spin.", "Coordinates of k are in the reciprocal axes of the conventional cell.", "The remaining notes are on the crystal's structure and ground state.", "r²SCAN+U can choose the wrong magnetic order, or give one to a crystal that really has none."], "caution": "Some of these results are doubtful; see the notes after them.", "structure": {"cell": {"a": 7.118, "b": 7.208, "c": 10.143}, "sites": [["Y", "4a", 0, 0, 0], ["Y", "4c", 0.25, 0.25, 0.25], ["Fe", "4d", 0.25, 0.25, 0.75], ["Ru", "4b", 0, 0, 0.5], ["O", "4e", 0, 0.25, 0.1264], ["O", "4e", 0, 0.25, 0.4199], ["O", "4e", 0, 0.25, 0.84], ["O", "16j", 0.2019, 0.0368, 0.625]], "relaxed_in": "r²SCAN+U (U = 2.5 eV on Fe)", "starting_structure": "a guess, made by putting other elements into another crystal's structure, and relaxing or resizing it with learned potentials"}, "values": {"band_gap_eV": 0.83, "gap_type": "indirect", "valence_top_at": "zone-boundary point k = (0, 0, 1)", "conduction_bottom_at": "Γ", "least_direct_gap_eV": 1.09, "least_direct_gap_at": "zone-boundary point k = (0, 0, 1)", "sizes_of_the_largest_moments_within_atomic_spheres_μB": {"Fe": 4.01, "Ru": 1.63, "O": 0.2}}, "ground_state": {"method": "r²SCAN+U", "program": "dft", "energy_above_hull_meV_per_atom": 0, "band_gap_eV": 0.0, "magnetic_order": "ferrimagnetic"}, "notes_on_the_results": {"notes": ["Both edges belong to the majority spin.", "HSE06 can hold up moments and open a false gap in a compound of a 4d or 5d metal that is really a metal, as many ruthenates and molybdates are.", "The structure was relaxed as a metal's, since r²SCAN+U leaves it no gap.", "The remaining notes are on the crystal's structure and ground state.", "The crystal comes out as a metal with its U, which suits insulators: a U favours moments, and an order of charges or orbitals that would open a gap can be missed.", "The ground state leaves out spin–orbit coupling, which is strong on Ru, and can change or remove the moments, and with them the order and any gap."]}, "run_times": {"this_property": ["HSE06 single point with band energies, 2 runs (22 atoms, 4×4×4 k-mesh, spin-polarised): 2.0 min (bands at 1 k-point) and 2.0 min (bands at 4 k-points) on 16 vCPUs (AMD EPYC).", "PBEsol+U single point, 6 runs (22 atoms, 2×2×2 k-mesh, spin-polarised): 14 to 16 s each on 4 vCPUs (AMD EPYC), summing to 90 s.", "PBEsol+U search for the lowest filling of the orbitals (22 atoms, 2×2×2 k-mesh, spin-polarised, light settings): 20 s on 4 vCPUs (AMD EPYC).", "HSE06 single point with band energies (22 atoms, 4×4×4 k-mesh, bands at 1 k-point, spin-polarised): 4.3 min on 16 vCPUs (AMD EPYC).", "Together these used 2.4 vCPU-hours."]}}